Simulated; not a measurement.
{"formula": "Zr6CoGa2", "space_group": "P-62m", "property": "dilute substitutional solute", "of": {"solute": "Cu"}, "method": {"name": "r²SCAN supercell, relaxed in a fixed cell and corrected for its strain", "program": "dft", "known_error": "In pure non-magnetic metals, plain r²SCAN missed 22 measured heats of solution by 0.13 eV on average and up to 0.5, 32 changes of volume by 0.6 Å³ and up to 3.8, with transition metals' the worst, and 18 bindings with a vacancy by 0.07 eV and up to 0.2, and all three heats at saturation were 0.3 to 0.7 eV too high; no compound was checked; no magnet was checked in this functional."}, "notes": ["One atom of Cu took the place of one of Co or Ga or Zr in a ferromagnetic supercell of 54 atoms that repeats every 10.3 Å, and the atoms were relaxed in the fixed cell. Each of four unlike sites was calculated.", "An element's sites are numbered in the order in which the structure lists them.", "The remaining notes are on the crystal's structure and ground state.", "r²SCAN puts the magnetic metals Cr, Fe and Co too low in energy beside many of their compounds, so one that has been made can seem unstable, most of all where that element is among its competing phases."], "caution": "The crystal's structure or ground state is in some doubt; see the notes after the results.", "structure": {"cell": {"a": 7.83, "c": 3.362}, "sites": [["Zr", "3f", 0.4049, 0, 0], ["Zr", "3g", 0.7523, 0, 0.5], ["Co", "1a", 0, 0, 0], ["Ga", "2d", "1/3", "2/3", 0.5]], "relaxed_in": "r²SCAN", "starting_structure": "a calculated one from the Materials Project"}, "values": {"heat_of_solution_from_its_element_eV": null, "heat_of_solution_at_saturation_eV": null, "change_of_volume_Å3_per_solute_atom": null}, "ground_state": {"method": "r²SCAN", "program": "dft", "energy_above_hull_meV_per_atom": 11, "magnetic_order": "ferromagnetic", "kind_of_order_is_decided_in_this_method": false}, "notes_on_the_results": {"notes": ["With the Cu on Ga, a check fails. One Ga lies 8.5 Å away, about as far as the supercell reaches, yet its bond to one Ga, which is 6.7 Å from the defect, goes from 3.36 to 3.11 Å. So the distortion may be that of the defect and its copies together, and a lone one's may differ. So the numbers below are only as calculated, and none counts as a value.", "Its heat of solution on Co is −0.22 eV, counted from fcc Cu (space group Fm-3m), so dissolving it gives off heat. That is for the growth of the host that favours the solute most, with a chemical potential, counted from the element at 0 K, of −0.64 eV for Co, in equilibrium with elemental Zr and solid ZrCo from the Materials Project. The heat would be 0.02 eV on Ga, 1.06 eV on Zr2 and 1.33 eV on Zr1, in the growth that favours each. At saturation the heat on Co is 0.16 eV, with chemical potentials, counted from the elements at 0 K, of −0.38 eV for Cu and −0.64 eV for Co, in equilibrium with elemental Zr, solid ZrCo from the Materials Project and solid Zr₂Cu from the Materials Project. The higher the heat at saturation, the less dissolves.", "With the Cu on Co, relaxing moves the nearest atoms: 6 Zr by 0.10 Å outwards. The Cu stays on the site, and as nearest neighbours has 9 Zr at 2.66 to 3.13 Å. By the cell's stress and the host's bulk modulus, each atom of Cu would swell the crystal by 3.0 Å³, or 15% of a mean atom's volume. The Cu has next to no moment. It changes the crystal's net moment by −2.35 μB.", "On Zr2 the Cu would change the volume by −11.1 Å³, and has 2 Co at 2.55 to 2.58 Å, 2 Ga at 2.96 Å and 2 Zr at 3.00 to 3.02 Å. On Zr1 it would change the volume by −9.4 Å³, and has 1 Co at 2.83 Å, 4 Ga at 2.88 Å and 8 Zr at 3.01 to 3.40 Å.", "No site between the atoms was calculated. Each cell was relaxed again after the Cu had been pushed 0.3 Å off its place, so that no symmetry could hold it. That gained no more than 0.02 eV. A lower form may still have been missed. Zero-point motion and the entropy of vibrations are left out.", "The remaining notes are on the crystal's structure and ground state.", "The magnetic order is undecided, since the lowest states are too close to rank with confidence. DFT often gives a metal weak moments that the real one lacks, so this one's may not be real."]}, "run_times": {"this_property": ["Choice of a supercell: 2 s on 16 vCPUs (AMD EPYC).", "r²SCAN single point, 15 runs (spin-polarised): from 90 s (9 atoms, 1,050 k-points) to 17 min (54 atoms, 175 k-points) on 16 vCPUs, summing to 1.9 h.", "r²SCAN relaxation in a fixed cell, 13 runs (54 atoms, 3×3×3 k-mesh, spin-polarised): from 1.9 min (5 steps) to 11 min (6 steps) on 16 vCPUs, summing to 85 min.", "Together these used 53 vCPU-hours.", "Its runs, timed or not, include those on the perfect crystal, but not any shared ones behind its elements' energies and its competing phases."]}}